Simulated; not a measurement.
{"formula": "TiPdZn", "space_group": "I4mm", "property": "relaxed structure and formation energy", "method": {"name": "r²SCAN", "program": "dft", "known_error": "On alloys and other crystals with few anions or none in our tests, it missed measured formation enthalpies by 0.05 eV per atom and volumes by 1.5% on average. Its competing phases and elements may have used any of our builds. Put on one zero, their energies agreed within 0.13 meV per atom in nine of ten, but about one magnetic run in fifty ended in another state."}, "notes": ["A learned potential took the relaxation's first steps, and DFT finished it. No distortion of lower symmetry was looked for, except any that an order of spins or orbitals brings, so the crystal may be unstable against one.", "The hull is built from a list of measured and predicted phases of these elements, in the same method. Most of those were relaxed by a learned potential and then loosely by DFT, which in a few left the potential's cell as it was.", "In our tests the cohesive energies of 22 transition metals missed by 0.4 eV per atom on average, and a compound carries its elements' errors in proportion.", "The states at the Fermi level are averaged over about 0.1 eV.", "The formation energy is relative to ω-Ti (lower in r²SCAN than its usual form), fcc Pd (ferromagnetic in r²SCAN, unlike the real metal; the moments lower that metal by about 10 meV per Pd atom) and hcp Zn.", "r²SCAN can give a metal moments that are too large, or that the real one lacks, and can choose the wrong order."], "caution": "Some of these results are doubtful; see the notes after them.", "structure": {"cell": {"a": 3.254, "c": 8.454}, "sites": [["Ti", "2a", 0, 0, 0], ["Pd", "2a", 0, 0, 0.3283], ["Zn", "2a", 0, 0, 0.6689]], "relaxed_in": "r²SCAN", "before_relaxation": {"source": "a calculated one from the Open Quantum Materials Database", "space_group": "I4mm", "cell": {"a": 3.276, "c": 8.488}, "sites": [["Ti", "2a", 0, 0, 0], ["Pd", "2a", 0, 0, 0.3316], ["Zn", "2a", 0, 0, 0.6678]]}}, "values": {"formation_energy_eV_per_atom": -0.496, "energy_above_hull_meV_per_atom": 28, "cohesive_energy_eV_per_atom": 3.91, "band_gap_eV": 0.0, "states_at_fermi_level_per_eV_per_atom": 0.46, "unenhanced_sommerfeld_coefficient_mJ_per_K2_per_mol_of_atoms": 1.07, "density_g_per_cm3": 8.15, "volume_Å3_per_atom": 14.92, "magnetic_order": "antiferromagnetic", "kind_of_order_is_decided_in_this_method": true, "net_moment_μB_per_formula_unit": 0.0, "dimensions_of_bonding": 3, "is_polar": true, "nearest_neighbours_Å": {"Pd–Zn": 2.67, "Ti–Zn": 2.71}, "neighbours": {"Ti": "5 Zn (4 at 2.71 and 1 at 2.80 Å), 5 Pd (4 at 2.72 and 1 at 2.78 Å) and 4 Ti at 3.25 Å", "Pd": "5 Zn (4 at 2.67 and 1 at 2.88 Å) and 5 Ti (4 at 2.72 and 1 at 2.78 Å)", "Zn": "5 Pd (4 at 2.67 and 1 at 2.88 Å) and 5 Ti (4 at 2.71 and 1 at 2.80 Å)"}, "shortest_distances_of_other_pairs_Å": {"Pd–Pd": 3.25, "Zn–Zn": 3.25}, "lowest_mixture_of_other_formulas": [{"formula": "TiPd2Zn", "space_group": "I4/mmm", "share_of_atoms": 0.667, "formation_energy_eV_per_atom": -0.634, "structure_is_from": "Alexandria"}, {"formula": "TiZn", "space_group": "P4/mmm", "share_of_atoms": 0.333, "formation_energy_eV_per_atom": -0.263, "structure_is_by_analogy": true}], "energy_above_that_mixture_meV_per_atom": 14}, "notes_on_the_results": {"notes": ["The crystal lies 28 meV per atom above another structure of this formula, one built by analogy with a form of TiPtAl, in space group P6_3/mmc. That structure has a formation energy of −0.524 eV per atom and 14.7 Å³ per atom, and is listed with 6 atoms in its primitive cell. On its own mesh of k-points, that structure's gap is zero in r²SCAN."]}, "run_times": {"relaxation_and_ground_state": ["The learned potential PET-MAD, first guess at the structure, which DFT may not use (3 atoms): 21 s on 4 vCPUs (Intel Xeon).", "r²SCAN single point, 6 runs: from 6 s (3 atoms, 200 k-points, spin-polarised) to 17 s (3 atoms, 12×12×12 k-mesh, spin-polarised, light settings) on 4 vCPUs (Intel Xeon), summing to 77 s.", "r²SCAN single point, 5 runs (spin-polarised): from 9 s to 18 s (both of those: 12 atoms, 288 k-points, light settings) on 16 vCPUs, summing to 66 s.", "r²SCAN relaxation (3 atoms, 864 k-points, spin-polarised, 6 steps): 20 s on 4 vCPUs (Intel Xeon).", "r²SCAN relaxation, 2 runs (spin-polarised): 26 s (6 atoms, 2,400 k-points, 5 steps) and 31 s (3 atoms, 4,800 k-points, 4 steps) on 16 vCPUs (Intel Xeon).", "r²SCAN single point (6 atoms, 576 k-points, spin-polarised, light settings): 64 s on 4 vCPUs (Intel Xeon).", "r²SCAN single point with band energies (6 atoms, 2,400 k-points, bands at 234 k-points, spin-polarised): 23 s on 16 vCPUs (Intel Xeon).", "Together these used 51 vCPU-minutes."]}}